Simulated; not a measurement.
{"formula": "Sr2LaAgSe4", "space_group": "P2/m", "property": "vacancy", "of": {"defect": "Sr vacancy", "charge": 0}, "method": {"name": "r²SCAN+rVV10 supercell, relaxed in a fixed cell", "program": "dft", "known_error": "In 25 pure metals the vacancy's energy was 0.3 eV from the measured one on average and up to 1.1 eV off, and five vacancies other than O's in compounds with a gap were 0.2 to 1.1 eV too low; no alloy or metallic compound was checked, and of magnetic compounds only two oxides, whose O vacancies were 0.3 and 0.9 eV too high."}, "notes": ["Only the neutral defect was calculated, though in a crystal with a gap a charged one may cost less.", "An element's sites are numbered in the order in which the structure lists them.", "The remaining notes are on the crystal's structure and ground state.", "r²SCAN+rVV10 puts Cu's and Ag's filled d levels too high, so such a compound's gap is typically 0.6 to 1.1 eV too narrow, and can close."], "structure": {"cell": {"a": 7.376, "b": 4.361, "c": 7.502, "beta": 109.86}, "sites": [["Ag", "1a", 0, 0, 0], ["Sr", "1f", 0, 0.5, 0.5], ["Sr", "1g", 0.5, 0, 0.5], ["La", "1e", 0.5, 0.5, 0], ["Se", "2m", 0.2544, 0, 0.7573], ["Se", "2n", 0.2452, 0.5, 0.2365]], "relaxed_in": "r²SCAN+rVV10", "starting_structure": "a calculated one from the Alexandria database"}, "values": {"formation_energy_with_its_atom_put_in_its_element_eV": null, "element_as": null, "change_of_net_moment_muB": null}, "ground_state": {"method": "r²SCAN+rVV10", "program": "dft", "energy_above_hull_meV_per_atom": 89, "magnetic_order": "none"}, "notes_on_the_results": {"notes": ["Its energy isn't settled. Of the 45 atoms over 5.2 Å away, it moves 4 by more than the 0.5 Å that is allowed. The largest such move is Ag's 0.79 Å, so the supercell may be too small for it, or the crystal unstable. In a supercell of 64 atoms that repeats every 12.2 Å, the calculation gave 5.73 eV for the vacancy on Sr2, against fcc Sr (space group Fm-3m, ferromagnetic in r²SCAN+rVV10, unlike the real metal; the moments lower that metal by about 8 meV per Sr atom). The vacancy is set against the supercell relaxed without it, which lies 0.11 eV under the undistorted crystal. A lone vacancy's energy in this crystal may be very different, so nothing here counts as a value. A learned potential (PET-OMat) finds the crystal itself ready to distort, as DFT does, so DFT started from the undistorted crystal. There was no general search for other minima, and one may be lower. Eight further starting structures for DFT had a new bond between two of the vacancy's anions. One of those gave the lowest form, though those anions moved apart again. Its lead over the other forms may include the crystal's own gain."]}, "run_times": {"this_property": ["The learned potential PET-OMat, relaxations of a supercell with a vacancy (63 atoms, 2 defect positions): 44 s on 16 vCPUs (Intel Xeon).", "r²SCAN+rVV10 relaxation in a fixed cell, 11 runs (9 k-points): from 53 s (63 atoms, 8 steps) to 4.7 min (63 atoms, 14 steps) on 16 vCPUs, summing to 28 min.", "r²SCAN+rVV10 single point, 23 runs: from 20 s (63 atoms, 12 k-points) to 3.8 min (63 atoms, 9 k-points, spin-polarised) on 16 vCPUs, summing to 33 min.", "r²SCAN+rVV10 single point, 2 runs (8 atoms): 9 s (72 k-points) and 10 s (96 k-points) on 4 vCPUs (AMD EPYC).", "Together these used 17 vCPU-hours.", "Its runs, timed or not, include those on the perfect crystal, but not any shared ones behind its element's energy."]}}